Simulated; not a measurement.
{"formula": "Sr4CaSi3", "space_group": "I4/mcm", "property": "Bader charges", "method": {"name": "r²SCAN, with Bader's analysis of the density", "program": "our DFT code", "known_error": "In our tests on over 100 crystals, our DFT code's and VASP's mean charges of an element differed by 0.01 e in the median, and by about 0.3 e at most, in perchlorates, where our DFT code's match a calculation with all the electrons."}, "notes": ["Sites are numbered by element in the order of the structure's list, and are given only where an element's atoms differ by 0.05 e or more.", "A Bader charge is not an oxidation state: in a salt it's usually smaller, and in an alloy it also counts how the atoms share the space.", "Our own script averages the atoms' charges, and gives any maximum of the density on a bond between two like atoms of a non-metal or metalloid to those atoms.", "Electrons between the atoms, as in an electride, count as an atom's unless the density has a maximum there."], "caution": "The crystal's structure or ground state is in some doubt; see the notes after the results.", "structure": {"cell": {"a": 7.945, "c": 15.907}, "sites": [["Sr", "16l", 0.1821, 0.6821, 0.1384], ["Ca", "4c", 0, 0, 0], ["Si", "4a", 0, 0, 0.25], ["Si", "8h", 0.3899, 0.8899, 0]], "relaxed_in": "r²SCAN", "starting_structure": "a calculated one from the Materials Project"}, "values": {"mean_charges_e": {"Sr": 1.27, "Ca": 1.3, "Si": -2.13}, "charges_of_unlike_sites_e": {"Si1": -2.55, "Si2": -1.92}, "mean_basin_volumes_Å3": {"Sr": 23.4, "Ca": 16.8, "Si": 46.9}}, "ground_state": {"method": "r²SCAN", "program": "our DFT code", "energy_above_hull_meV_per_atom": 10, "magnetic_order": "none"}, "notes_on_the_results": {"notes": ["The remaining notes are on the crystal's structure and ground state.", "The ground state's bands, in r²SCAN, touch or overlap only slightly, and that functional can close a real gap."]}, "run_times": {"this_property": ["Our DFT code, r²SCAN single point with Bader charges (16 atoms, 200 k-points): 11 s on 16 vCPUs (AMD EPYC)."]}}